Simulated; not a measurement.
{"step": "SiH3SiH2* → SiH3* + SiH2*", "face": "HfSi(210)", "about": "Part of a network of reactions for the thermal atomic layer deposition of HfSi on itself. The slab was cut from the crystal at rev-vdW-DF2's lattice (a = 6.878, b = 3.778, c = 5.234 Å), and is 6.0 Å thick, with its lowest 42% of atoms held and Si outermost. In rev-vdW-DF2 it had the lowest surface energy of 39 endings of 9 low-index faces that aren't polar, each in its smallest cell, at chemical potentials midway between those of the film's equilibria with its two neighbouring solids. In rev-vdW-DF2's tests of this slab with Cl, CO and an adatom, a finer k-mesh than the energies' moved an energy of adsorption by up to 0.004 eV (0.2%), a wider cell (where the site was the same) by 0.009 eV (0.5%), and more held layers by 0.07 eV (4.1%), where the percentages are of those energies' mean size.", "method": "Plane-wave PAW DFT in our DFT code. rev-vdW-DF2 made the structures and vibrations, from starts that learned potentials proposed, and r²SCAN+rVV10, optB88-vdW and RPBE are single points on those structures. optB88-vdW is close kin to rev-vdW-DF2, so their agreement shows little, and RPBE has no dispersion, so it binds large fragments too weakly. A star marks what is adsorbed. Each fragment is alone in its cell on a clean face, where a film that grows is crowded and rough. Energies are electronic, with no zero-point energy unless they say so. The slab is Hf24Si24, with its lowest 20 atoms held, in a cell of 1.07 nm² by 22.5 Å, with a dipole correction. Its k-mesh is 2×2 shifted for structures and 3×3 for energies, which are extrapolated from a Gaussian smearing of 0.2 eV. Each energy had a search for lower electronic states. rev-vdW-DF2's also tested for a magnet, and the other methods have spin only where it found one. Wavenumbers are with the slab held still, so by the reduced mass the stretch of a bond to one of its atoms is too low, by up to about half where that atom is much the lighter. Reactants and products are each at their lowest found, and apart, from runs that aren't among those timed here. Atoms count as bonded within 1.22 times the sum of their covalent radii plus 0.1 Å, and hollows of different stacking aren't told apart.", "search": "The learned potential PET-MAD began 18 scans and 40 guesses with the bonds half made, and refined the lowest, which it also tried at 24 other places. Another learned potential climbed from 32 copies of the lowest tops. DFT tried 4 of the lowest paths, and a lower one may exist. Moves between sites and conformers are taken to be faster than the step. One calculator jumped between all these structures, which is the likely cause of any warning on its trajectory's energy.", "known_errors": ["Against 15 barriers of small molecules on Ru, Rh, Ir and NiAl, derived from measurements (three are those of functionals that match molecular beams, one of them RPBE), the mean absolute error was 0.41 eV (46% of the mean size) in rev-vdW-DF2, 0.50 (55%) in r²SCAN+rVV10, 0.35 (39%) in optB88-vdW and 0.16 (18%) in RPBE. On average rev-vdW-DF2 put the 7 from the gas 0.56 eV (77%) too low, the 5 splittings on the surface 0.29 eV (31%) too low and the 3 recombinations 0.28 eV (22%) too high. In rev-vdW-DF2, 29 differences between them of over 0.2 eV (0.87 on average) were 58% off, and 86% had the right sign. So rev-vdW-DF2 missed our pass mark (0.2 eV and 25%, with differences under 50% off and 85% right in sign). RPBE met it. Trends between faces are barely tested. No measured case had a halogen, a precursor or a large ligand, or was on Mo or a silicide.", "A random 162 steps were searched again on PET-MAD alone, about three times as hard and from another seed. In rev-vdW-DF2 its top was over 0.1 eV lower (about 14% of a typical barrier) in 24, and that much higher in 11. Only 10 of the lower ones were converged saddles that lead to the products, and those were at most 0.5 eV lower.", "As a test of the program alone, VASP made r²SCAN+rVV10 single points on the same structures for 1099 steps of smaller fragments without spin. Its barriers differed from our DFT code's by a mean 0.004 eV (0.6% of their mean size), and by at most 0.03."], "outcome": "The top is a saddle that was converged on DFT's forces, with a negative curvature along its mode. DFT relaxations from its two sides gave the structures before and after it. Those could stop at 0.05 eV/Å, so either may be a shelf and no true minimum.", "top_above_the_reactants_eV": {"rev-vdW-DF2": 0.79, "r²SCAN+rVV10": 0.88, "optB88-vdW": 0.75, "RPBE": 0.77, "range": "0.13 eV, 16% of their mean size (0.13 eV without RPBE)"}, "rates": {"about": "By transition-state theory, at kT/h over the highest in free energy of the top and the two sides, with no tunnelling, diffusion or count of equivalent paths. Where two fragments meet, a constant is per site, and is to be multiplied by both coverages. The adsorbate's atoms vibrate harmonically on a rigid slab, with imaginary modes and those under 50 cm⁻¹ raised to that, which understates the entropy of what is loosely bound.", "°C": [200, 300, 400], "forward": {"rev-vdW-DF2_zero_point_change_to_the_top_eV": -0.03, "rev-vdW-DF2_prefactor_over_the_top_at_300_°C_per_s": "7.9e+12", "log10_rate_constant_per_s": {"rev-vdW-DF2": [4.7, 6.2, 7.2], "r²SCAN+rVV10": [3.7, 5.4, 6.5], "optB88-vdW": [5.2, 6.6, 7.5], "RPBE": [5.0, 6.4, 7.4], "range": [1.5, 1.2, 1.0], "range_without_RPBE": [1.5, 1.2, 1.0]}}, "backward": {"rev-vdW-DF2_zero_point_change_to_the_top_eV": 0.0, "rev-vdW-DF2_prefactor_over_the_top_at_300_°C_per_s": "7.5e+12", "log10_rate_constant_per_s": {"rev-vdW-DF2": [6.3, 7.5, 8.3], "r²SCAN+rVV10": [5.9, 7.1, 8.0], "optB88-vdW": [6.9, 7.9, 8.7], "RPBE": [7.1, 8.2, 8.9], "range": [1.2, 1.1, 0.9], "range_without_RPBE": [1.0, 0.8, 0.7]}}}, "in_rev-vdW-DF2": {"apart": {"SiH3SiH2*": "Si to 2 Hf and 1 Si; H to 1 Hf (×2); Si to 2 Hf", "SiH2*": "Si to 2 Hf and 1 Si; H to 1 Hf", "SiH3*": "Si to 2 Hf and 1 Si; H to 1 Hf (×2)"}, "along_the_path": {"before": {"eV_against_the_top_on_the_structures_mesh": -0.73, "parting_Si1–Si4_Å": 2.59, "bonded": "Si to 2 Hf and 1 Si (×2); H to 1 Hf (×2)"}, "top": {"eV_against_the_top_on_the_structures_mesh": 0.0, "parting_Si1–Si4_Å": 3.49, "bonded": "Si to 2 Hf and 1 Si; H to 1 Hf (×2); Si to 1 Hf and 1 Si"}, "after": {"eV_against_the_top_on_the_structures_mesh": -0.65, "parting_Si1–Si4_Å": 5.04, "bonded": "Si to 2 Hf and 1 Si (×2); H to 1 Hf (×3)"}}, "at_the_top": {"bonds_to_the_slab_Å": {"Si1–Si(s)": [2.38], "Si1–Hf(s)": [2.65, 2.81], "H3–Hf(s)": [2.09], "Si4–Si(s)": [2.43], "Si4–Hf(s)": [2.77], "H5–Hf(s)": [2.1]}, "own_bonds_Å": {"Si1–H2": 1.5, "Si1–H3": 1.61, "Si4–H5": 1.58, "Si4–H6": 1.5, "Si4–H7": 1.5}, "bader_charge_e": -0.63, "bader_charges_e": {"Si1": 0.86, "H2": -0.61, "H3": -0.66, "Si4": 1.73, "H5": -0.66, "H6": -0.63, "H7": -0.65}, "work_function_eV": {"clean": 4.4, "with_it": 4.35}, "d_band_centre_of_the_bonded_atoms_when_clean_eV": 1.4, "largest_move_of_a_slab_atom_Å": 0.22, "wavenumbers_cm-1": "131i 120 176 208 255 266 304 448 452 489 587 589 705 938 1140 1189 1564 1681 2078 2102 2111", "structure_Å": "Si1 0.00 0.00 1.46; H2 0.58 0.01 2.84; H3 -0.92 -1.31 1.65; Si4 -1.96 2.85 1.94; H5 -3.50 2.91 1.65; H6 -1.76 3.97 2.91; H7 -1.81 1.60 2.75; Hf(s) -0.33 1.28 -0.83; Hf(s) -0.96 -1.94 -0.34; Si(s) 1.59 -0.97 -0.02; Hf(s) -3.38 2.74 -0.43; Si(s) -0.92 3.84 -0.03"}}, "run_times": ["a search for a fragment's poses with the learned potential PET-MAD (55 atoms): 163 s on 16 vCPUs (Intel Xeon).", "a search for a step's saddles with the learned potential PET-MAD (55 atoms): 610 s on 16 vCPUs (AMD EPYC).", "rev-vdW-DF2 search for a saddle and its ends in our DFT code, with the learned potential PET-MAD choosing the steps, 2 runs (55 atoms): 501 to 550 s each on 16 vCPUs (Intel Xeon).", "rev-vdW-DF2 relaxation of a slab in our DFT code (48 atoms): 69 s on 16 vCPUs (Intel Xeon).", "rev-vdW-DF2 single point on a slab in our DFT code, with a search for lower electronic states, 3 runs (48 to 55 atoms): 25 to 322 s each on 16 vCPUs (AMD EPYC, Intel Xeon).", "r²SCAN+rVV10 single point on a slab in our DFT code, with a search for lower electronic states, 2 runs (48 to 55 atoms): 87 to 90 s each on 16 vCPUs (AMD EPYC).", "optB88-vdW single point on a slab in our DFT code, with a search for lower electronic states, 2 runs (48 to 55 atoms): 50 to 61 s each on 16 vCPUs (AMD EPYC).", "RPBE single point on a slab in our DFT code, with a search for lower electronic states, 2 runs (48 to 55 atoms): 24 to 68 s each on 16 vCPUs (AMD EPYC, Intel Xeon).", "searches for saddles and their ends with a learned potential, and not DFT (55 atoms): 19 s on one shared H100.", "rev-vdW-DF2 force constants of an adsorbate by finite differences in our DFT code, 2 runs (55 atoms): 286 to 320 s each on 16 vCPUs (AMD EPYC, Intel Xeon)."]}